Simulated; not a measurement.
{"formula": "C14H18Cl2N2Pd", "space_group": "P-1", "property": "orbital make-up of the electronic states", "method": {"name": "r²SCAN+rVV10, with Löwdin's projections of the states", "program": "our DFT code", "known_error": "In our tests on 61 crystals, our DFT code and VASP agreed within 0.05 eV on a centre and 1 point on a share nine times in ten, but another choice of orbitals often changes a share by 10 to 60% of itself, and typically moves a centre by 0.1 eV, or by 0.3 for an early metal's d and 0.7 for a metal's p."}, "notes": ["Our DFT code projects the states on free atoms' orbitals, made orthogonal by Löwdin's method, and our own script averages over energy, so counts and shares are approximate.", "A shell's centre is the mean energy of the middle 80% of its filled states, over all its element's atoms, and its marks are the means around their 10% and 90% points. Its count includes its share of the bonds, so a formally empty shell has one too.", "Energies are from the valence-band top, and states are counted down to −12 eV. A shell may have gaps between its marks, so its centre is a mean and needn't be a level. Weight in a distant band can pull a mark far out, and the centre too.", "The shares of the highest filled and the lowest empty state are means over any states that are degenerate with them. Those within 0.3 eV can differ, since a flatter band nearby can outweigh that state.", "The rest of the states lies in shells that aren't named, such as most elements' outer s, or in no orbital, as between the atoms. Most metals' empty p shells aren't projected on, so their neighbours' counts and shares take in part of that weight.", "The remaining notes are on the crystal's structure and ground state.", "In a crystal of molecules, the gap in r²SCAN+rVV10 was typically 35 to 45% narrower than by G₀W₀ in our tests."], "caution": "Some of these results are doubtful; see the notes after them.", "structure": {"cell": {"a": 7.21, "b": 7.012, "c": 8.383, "alpha": 98.19, "beta": 114.31, "gamma": 104.06}, "sites": [["N", "2i", 0.1715, 0.1453, 0.8868], ["H", "2i", 0.1185, 0.3165, 0.5234], ["H", "2i", 0.204, 0.6314, 0.5042], ["H", "2i", 0.2021, 0.7868, 0.2521], ["H", "2i", 0.2352, 1.0243, 0.3792], ["H", "2i", 0.2335, 0.8682, 0.6348], ["H", "2i", 0.3093, 0.6803, 0.0229], ["H", "2i", 0.4406, 0.842, 0.5816], ["H", "2i", 0.4528, 0.1512, 0.0988], ["H", "2i", 0.4826, 0.5951, 0.3195], ["Pd", "1a", 0, 0, 0], ["C", "2i", 0.0743, 0.1923, 0.7291], ["C", "2i", 0.1657, 0.8593, 0.3552], ["C", "2i", 0.1978, 0.2843, 0.6523], ["C", "2i", 0.2659, 0.7967, 0.5291], ["C", "2i", 0.3865, 0.1906, 0.9714], ["C", "2i", 0.42, 0.3302, 0.7384], ["C", "2i", 0.4828, 0.7166, 0.0981], ["Cl", "2i", 0.0757, 0.312, 0.1919]], "relaxed_in": "r²SCAN+rVV10", "starting_structure": "a measured one from the Crystallography Open Database"}, "values": {"filled_shells": {"N 2p": {"electrons_per_atom": 3.5, "centre_eV": -5.35, "lower_mark_eV": -10.3, "upper_mark_eV": -1.9}, "H 1s": {"electrons_per_atom": 0.7, "centre_eV": -5.55, "lower_mark_eV": -10.5, "upper_mark_eV": -3.0}, "Pd 4d": {"electrons_per_atom": 8.7, "centre_eV": -1.5, "lower_mark_eV": -4.6, "upper_mark_eV": -0.1}, "C 2p": {"electrons_per_atom": 2.9, "centre_eV": -4.99, "lower_mark_eV": -9.6, "upper_mark_eV": -1.7}, "Cl 3p": {"electrons_per_atom": 5.6, "centre_eV": -1.69, "lower_mark_eV": -3.7, "upper_mark_eV": -0.2}}, "shares_within_0.3_eV_of_the_valence_band_top_percent": {"Pd 4d": 58, "Cl 3p": 33, "C 2p": 2, "N 2p": 1, "the rest": 5}, "shares_within_0.3_eV_of_the_conduction_band_bottom_percent": {"Pd 4d": 39, "Cl 3p": 22, "N 2p": 16, "C 2p": 11, "H 1s": 2, "the rest": 11}, "shares_of_the_highest_filled_state_percent": {"Pd 4d": 49, "Cl 3p": 48, "C 2p": 1, "the rest": 1}, "shares_of_the_lowest_empty_state_percent": {"Pd 4d": 44, "Cl 3p": 24, "N 2p": 14, "C 2p": 4, "H 1s": 2, "the rest": 13}}, "ground_state": {"method": "r²SCAN+rVV10", "program": "our DFT code", "energy_above_hull_meV_per_atom": 161, "magnetic_order": "none"}, "notes_on_the_results": {"notes": ["What a shell has below the lowest energy that is counted, as in the 2s bands of N, O and F, is left out, so its count can be short. That limit may run through a band here, so the marks and centres of N 2p and H 1s may depend on it.", "The remaining notes are on the crystal's structure and ground state.", "Its volume ends 7% smaller and its cell's b ends 7% shorter than in the measured structure from which it began. The calculation leaves out thermal and zero-point expansion."]}, "run_times": {"this_property": ["Our DFT code, r²SCAN+rVV10 single point with density of states (37 atoms, 4×4×4 k-mesh, 648-point k-mesh for the density of states): 46 s on 16 vCPUs (AMD EPYC)."]}}